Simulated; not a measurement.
{"formula": "SrAlH5", "space_group": "Pbcm", "property": "elastic stiffness", "method": {"name": "r²SCAN, from the stresses under strains of about 1% with the atoms relaxed, at 0 K", "program": "dft", "known_error": "In our tests of r²SCAN on semiconductors and insulators without moments, the bulk modulus was typically 6% from the measured one (167 crystals), and the shear modulus 4%, mostly too high (57)."}, "notes": ["The constants are the independent ones, in Voigt's notation, with x along a and y in the plane of a and b.", "The first three moduli are a polycrystal's, as Hill's means of Reuss's and Voigt's bounds, and they give the sound speeds and the Debye temperature. The hydrostatic bulk modulus is a single crystal's, in the limit of zero pressure. The minimum conductivity is Cahill's estimate of what vibrations alone would carry in the same solid fully disordered, at high temperature, and isn't the crystal's.", "An elastically stable crystal can still have unstable vibrations.", "The remaining notes are on the crystal's structure and ground state.", "A real form can lie above another if it is made at high pressure or temperature. DFT can also misrank two forms, as r²SCAN puts rutile above anatase, and hcp Co above bcc.", "The gap in r²SCAN is typically 20 to 30% too narrow, by our tests."], "structure": {"cell": {"a": 4.633, "b": 12.482, "c": 5.023}, "sites": [["Sr", "4d", 0.2227, 0.0966, 0.25], ["Al", "4d", 0.2212, 0.8358, 0.25], ["H", "4c", 0.9527, 0.25, 0], ["H", "4d", 0.0993, 0.4077, 0.25], ["H", "4d", 0.4871, 0.2617, 0.25], ["H", "8e", 0.3185, 0.5785, 0.5022]], "relaxed_in": "r²SCAN", "starting_structure": "a measured one, of the deuterated compound, from the Crystallography Open Database"}, "values": {"bulk_modulus_GPa": 45.0, "shear_modulus_GPa": 26.0, "young_modulus_GPa": 65.3, "poisson_ratio": 0.26, "elastically_stable": true, "elastic_constants_GPa": {"C11": 64.1, "C12": 21.9, "C13": 33.8, "C22": 121, "C23": 10.9, "C33": 91.1, "C44": 31.4, "C55": 12.2, "C66": 30.7}, "density_g_per_cm3": 2.74, "hydrostatic_bulk_modulus_GPa": 44.4, "bulk_modulus_bounds_GPa": [44.4, 45.5], "shear_modulus_bounds_GPa": [23.1, 28.9], "universal_anisotropy_index": 1.3, "bulk_over_shear_modulus": 1.73, "young_moduli_along_x_y_z_GPa": [48.9, 114, 73.3], "linear_compressibilities_along_x_y_z_per_TPa": [10.2, 5.82, 6.5], "longitudinal_sound_speed_km_per_s": 5.39, "transverse_sound_speed_km_per_s": 3.08, "mean_sound_speed_km_per_s": 3.42, "debye_temperature_K": 467, "minimum_lattice_thermal_conductivity_W_per_m_K": 1.4}, "ground_state": {"method": "r²SCAN", "program": "dft", "energy_above_hull_meV_per_atom": 8, "magnetic_order": "none"}, "notes_on_the_results": {"notes": ["The remaining notes are on the crystal's structure and ground state.", "The crystal lies 8 meV per atom above another structure of this formula, one from the Materials Project in space group P2_12_12_1."]}, "run_times": {"this_property": ["r²SCAN relaxation in a fixed cell for the elastic constants, 3 runs (28 atoms, 72 k-points): from 3 s (4 steps) to 3 s (5 steps) on one H100 GPU, summing to 10 s.", "r²SCAN relaxation in a fixed cell for the elastic constants, 3 runs (28 atoms, 72 k-points): from 13 s (4 steps) to 15 s (5 steps) on 16 vCPUs, summing to 43 s.", "r²SCAN relaxation in a fixed cell for the elastic constants (28 atoms, 72 k-points, 2 steps): 14 s on 4 vCPUs (Intel Xeon 6975P-C).", "Together these used 12 vCPU-minutes and 10 s of an H100."]}}